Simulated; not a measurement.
{"formula": "C8H6F3IO6S", "space_group": "P-1", "property": "spin–orbit splittings at the band edges", "method": {"name": "r²SCAN with spin–orbit coupling", "program": "dft", "known_error": "In our tests on 11 semiconductors with no atom heavier than tellurium, r²SCAN's split-off energies were typically 5% under the measured ones (in Carrier and Wei, arXiv:cond-mat/0403409), while its gaps are usually too narrow, and its spin splittings have had only one test against measurement (Sakano et al., arXiv:1205.3005)."}, "notes": ["The bands, and so the gap, were made self-consistent with spin–orbit coupling, with no atom moved.", "The crystal has an inversion, which with time reversal keeps every level twofold, so no band's spins are split.", "Coordinates of k are in the reciprocal axes of the conventional cell.", "The remaining notes are on the crystal's structure and ground state.", "In a crystal of molecules, the gap in r²SCAN+rVV10 was typically 35 to 45% narrower than by G₀W₀ in our tests."], "structure": {"cell": {"a": 5.174, "b": 9.711, "c": 11.957, "alpha": 99.66, "beta": 93.81, "gamma": 89.61}, "sites": [["C", "2i", 0.0011, 0.3569, 0.2354], ["C", "2i", 0.0718, 0.7343, 0.8643], ["C", "2i", 0.1266, 0.6431, 0.6655], ["C", "2i", 0.2746, 0.8275, 0.8667], ["C", "2i", 0.3249, 0.7383, 0.6694], ["C", "2i", 0.3847, 0.3656, 0.8703], ["C", "2i", 0.4024, 0.8303, 0.768], ["C", "2i", 0.3826, 0.0753, 0.2376], ["H", "2i", 0.0289, 0.2675, 0.0595], ["H", "2i", 0.0719, 0.5711, 0.5885], ["H", "2i", 0.1571, 0.4309, 0.2363], ["H", "2i", 0.1474, 0.9372, 0.1543], ["H", "2i", 0.3349, 0.899, 0.9434], ["H", "2i", 0.2119, 0.6435, 0.3768], ["O", "2i", 0.0298, 0.6886, 0.2667], ["O", "2i", 0.1114, 0.1423, 0.8546], ["O", "2i", 0.2783, 0.0774, 0.3293], ["O", "2i", 0.3261, 0.604, 0.4327], ["O", "2i", 0.3051, 0.9944, 0.1445], ["O", "2i", 0.3552, 0.1684, 0.691], ["S", "2i", 0.1838, 0.2327, 0.7754], ["I", "2i", 0.4787, 0.2397, 0.4748], ["F", "2i", 0.2436, 0.432, 0.9526], ["F", "2i", 0.4145, 0.6943, 0.0817], ["F", "2i", 0.4729, 0.4597, 0.8125]], "relaxed_in": "r²SCAN+rVV10", "starting_structure": "a measured one from the Crystallography Open Database"}, "values": {"r²SCAN_gap_without_the_coupling_eV": 3.52, "r²SCAN_gap_with_the_coupling_eV": 3.53, "valence_top_at": "near k = (0.5, 0.5, −0.17)", "conduction_bottom_at": "zone-boundary point k = (0.5, 0, 0)", "valence_spin_splitting_meV": 0, "valence_spin_splitting_coefficient_α_eV_Å": 0, "conduction_spin_splitting_meV": 0, "conduction_spin_splitting_coefficient_α_eV_Å": 0}, "ground_state": {"method": "r²SCAN+rVV10", "program": "dft", "energy_above_hull_meV_per_atom": 298, "magnetic_order": "none"}, "notes_on_the_results": {"notes": ["Without the coupling, neither edge is a threefold level that lies clear of the other bands, so no split-off energy is given.", "The remaining notes are on the crystal's structure and ground state.", "Its volume ends 6% smaller than in the measured structure from which it began. The calculation leaves out thermal and zero-point expansion."]}, "run_times": {"this_property": ["r²SCAN single point, 2 runs (50 atoms): 7 s (16 k-points) and 24 s (72 k-points) on 16 vCPUs (AMD EPYC).", "r²SCAN single point with band energies, 2 runs (50 atoms, 16 k-points): 18 s (bands at 80 k-points) and 41 s (bands at 46 k-points) on 16 vCPUs.", "r²SCAN+SOC single point with band energies (50 atoms, 16 k-points, with a search for the band edges over many further k-points): 21 s on 16 vCPUs (AMD EPYC).", "Together these used 30 vCPU-minutes."]}}